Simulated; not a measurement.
{"formula": "Ir3Cu", "space_group": "R-3m", "property": "electric field gradients and quadrupole couplings", "method": {"name": "r²SCAN", "program": "dft", "known_error": "These runs use's own PAW data, which differ from the ground state's."}, "notes": ["The gradients are for atoms at rest. Vzz is the tensor's principal value of largest size. A coupling is the size of eQVzz/h, for the isotope's tabulated quadrupole moment Q (Stone, IAEA, INDC(NDS)-0833, 2021). A site's number counts its element's sites in the structure's order.", "Spin–orbit coupling is left out, which can move the gradients at and beside Ir. In our tests it moved some heavy elements' by next to nothing, and Bi's in Bi₂Se₃ by over half."], "caution": "Some of these results are doubtful; see the notes after them.", "structure": {"cell": {"a": 2.704, "c": 25.906}, "sites": [["Ir", "3a", 0, 0, 0], ["Ir", "6c", 0, 0, 0.2483], ["Cu", "3b", 0, 0, 0.5]], "relaxed_in": "r²SCAN", "starting_structure": "a calculated one from the Alexandria database"}, "values": {"sites": {"Ir1": {"Vzz_1e21_V_per_m2": 1.57, "asymmetry": 0.0, "Vzz_axis": "along c", "isotope": "191Ir", "quadrupole_coupling_size_MHz": 30.9, "highest_NQR_line_MHz": 15.5}, "Ir2": {"Vzz_1e21_V_per_m2": 3.18, "asymmetry": 0.0, "Vzz_axis": "along c", "isotope": "191Ir", "quadrupole_coupling_size_MHz": 62.7, "highest_NQR_line_MHz": 31.4}, "Cu": {"Vzz_1e21_V_per_m2": -1.74, "asymmetry": 0.0, "isotope": "63Cu", "quadrupole_coupling_size_MHz": 9.25, "highest_NQR_line_MHz": 4.62}}}, "ground_state": {"method": "r²SCAN", "program": "dft", "energy_above_hull_meV_per_atom": 42, "magnetic_order": "none"}, "notes_on_the_results": {"notes": ["By Löwdin's projections in the DFT code, Ir1's d orbitals hold 7.84 electrons, and dxy + dx²−y² − (dxz + dyz)/2 − dz² is +0.04, with z along the axis of Vzz; Ir2's d orbitals hold 7.94 electrons, and dxy + dx²−y² − (dxz + dyz)/2 − dz² is −0.14, with z along the axis of Vzz. These counts move charge from anions to cations, so they compare only between sites with like neighbours, and to about 0.03 electron. A positive imbalance makes Vzz more positive, but uneven p orbitals, which aren't counted, often outweigh it.", "The gradient at Ir1 and Ir2 is less sure than the known error says.", "At Cu, a coarser mesh of k-points may change the gradient by up to a quarter, or by 0.04 × 10²¹ V/m² where it is small."]}, "run_times": {"this_property": ["r²SCAN single point with electric field gradients (4 atoms, 21,296 k-points): 90 s on 4 vCPUs (Intel Xeon).", "r²SCAN single point with electric field gradients on a coarser k-mesh as a check (4 atoms, 8,192 k-points): 88 s on 4 vCPUs (Intel Xeon).", "r²SCAN single point (4 atoms, 4,563 k-points): 29 s on 4 vCPUs (AMD EPYC).", "Together these used 14 vCPU-minutes."]}}